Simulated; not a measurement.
{"formula": "Zr4InAlC2", "space_group": "P-6m2", "property": "orbital make-up of the electronic states", "method": {"name": "r²SCAN, with Löwdin's projections of the states", "program": "our DFT code", "known_error": "In our tests on 61 crystals, our DFT code and VASP agreed within 0.05 eV on a centre and 1 point on a share nine times in ten, but another choice of orbitals often changes a share by 10 to 60% of itself, and typically moves a centre by 0.1 eV, or by 0.3 for an early metal's d and 0.7 for a metal's p."}, "notes": ["Our DFT code projects the states on free atoms' orbitals, made orthogonal by Löwdin's method, and our own script averages over energy, so counts and shares are approximate.", "A shell's centre is the mean energy of the middle 80% of its filled states, over all its element's atoms, and its marks are the means around their 10% and 90% points. Its count includes its share of the bonds, so a formally empty shell has one too.", "Energies are from the Fermi level, and states are counted down to −17 eV. A shell may have gaps between its marks, so its centre is a mean and needn't be a level. Weight in a distant band can pull a mark far out, and the centre too.", "Densities of states are of both spins, and are converged to about 5%, except beside narrow peaks and in dips. Those at the Fermi level are averaged over about 0.1 eV, so beside a steep edge they take in its tail.", "The rest of the states lies in shells that aren't named, such as most elements' outer s, or in no orbital, as between the atoms. Most metals' empty p shells aren't projected on, so their neighbours' counts and shares take in part of that weight.", "These states are calculated without spin–orbit coupling, which would split In 5p."], "values": {"filled_shells": {"Zr 4d": {"electrons_per_atom": 2.9, "centre_eV": -2.3, "lower_mark_eV": null, "upper_mark_eV": -0.5}, "In 5s": {"electrons_per_atom": 1.2, "centre_eV": -5.15, "lower_mark_eV": -7.6, "upper_mark_eV": -2.1}, "In 5p": {"electrons_per_atom": 2.2, "centre_eV": -2.18, "lower_mark_eV": null, "upper_mark_eV": -0.6}, "Al 3p": {"electrons_per_atom": 2.2, "centre_eV": -1.84, "lower_mark_eV": -5.3, "upper_mark_eV": -0.6}, "C 2p": {"electrons_per_atom": 3.3, "centre_eV": -3.11, "lower_mark_eV": -4.3, "upper_mark_eV": -2.1}}, "states_at_the_fermi_level_per_eV_per_atom": 0.28, "mean_states_per_eV_per_atom_in_ranges_from_the_fermi_level": {"−1.5 to 0 eV": 0.7, "−0.3 to 0 eV": 0.33, "0 to 0.3 eV": 0.26, "0 to 1.5 eV": 0.34}, "shares_at_the_fermi_level_percent": {"Zr 4d": 78, "Al 3p": 6, "In 5p": 6, "C 2p": 3, "In 5s": 1, "the rest": 6}, "states_at_the_fermi_level_per_eV_per_atom_of_its_element": {"Zr 4d": 0.43, "In 5s": 0.032, "In 5p": 0.12, "Al 3p": 0.13, "C 2p": 0.032}}, "structure": {"cell": {"a": 3.341, "c": 14.807}, "sites": [["Zr", "2g", 0, 0, 0.3398], ["Zr", "2h", "1/3", "2/3", 0.1707], ["In", "1a", 0, 0, 0], ["Al", "1d", "1/3", "2/3", 0.5], ["C", "2i", "2/3", "1/3", 0.2541]], "relaxed_in": "r²SCAN", "starting_structure": "a calculated one from the Open Quantum Materials Database"}, "ground_state": {"method": "r²SCAN", "program": "our DFT code", "energy_above_hull_meV_per_atom": 36, "magnetic_order": "none"}, "notes_on_the_results": {"notes": ["Part of Zr 4d lies far down, among the s bands, which pull its lower mark down to −6.8 eV, so that isn't given as a value.", "Part of In 5p lies far down, among the s bands, which pull its lower mark down to −6.2 eV, so that isn't given as a value.", "Within 1.5 eV of the Fermi level the density of states, per eV and atom and averaged over about 0.1 eV, is highest (1.00) at −1.15 eV. It stays above half of that from −1.58 to −0.38 eV, which reaches beyond those 1.5 eV. Within 1.5 eV of the Fermi level it is lowest (0.26) at +0.20 eV."]}, "run_times": {"this_property": ["Our DFT code, r²SCAN single point with density of states (8 atoms, 432 k-points, 2,645-point k-mesh for the density of states): 88 s on 4 vCPUs (Intel Xeon)."]}}